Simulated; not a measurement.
{"formula": "Rb6AlAs3", "space_group": "P2_1/m", "property": "relaxed structure and formation energy", "method": {"name": "r²SCAN+rVV10", "program": "dft"}, "notes": ["A learned potential took the relaxation's first steps, and DFT finished it. No distortion of lower symmetry was looked for, except any that an order of spins or orbitals brings, so the crystal may be unstable against one.", "The hull is built from a list of measured and predicted phases of these elements, in the same method. Most of those were relaxed by a learned potential and then loosely by DFT, which in a few left the potential's cell as it was.", "A label such as Rb1 counts that element's sites, in the structure's order.", "The formation energy is relative to bcc Rb, fcc Al and grey As.", "Our list of phases has no other structure of this formula, so none was compared."], "caution": "Some of these results are doubtful; see the notes after them.", "structure": {"cell": {"a": 9.967, "b": 5.947, "c": 11.619, "beta": 100.82}, "sites": [["Rb", "2e", 0.0394, 0.25, 0.0739], ["Rb", "2e", 0.0542, 0.25, 0.4555], ["Rb", "2e", 0.3667, 0.25, 0.9809], ["Rb", "2e", 0.3859, 0.25, 0.3277], ["Rb", "2e", 0.4039, 0.25, 0.633], ["Rb", "2e", 0.7538, 0.25, 0.2201], ["Al", "2e", 0.8249, 0.25, 0.7206], ["As", "2e", 0.0702, 0.25, 0.7705], ["As", "2e", 0.6844, 0.25, 0.8745], ["As", "2e", 0.713, 0.25, 0.5171]], "relaxed_in": "r²SCAN+rVV10", "before_relaxation": {"source": "a guess, made by putting other elements into another crystal's structure, and relaxing or resizing it with learned potentials", "space_group": "P2_1/m", "cell": {"a": 10.164, "b": 5.96, "c": 11.738, "beta": 100.96}, "sites": [["Rb", "2e", 0.028, 0.25, 0.072], ["Rb", "2e", 0.0606, 0.25, 0.4619], ["Rb", "2e", 0.3611, 0.25, 0.979], ["Rb", "2e", 0.3812, 0.25, 0.3237], ["Rb", "2e", 0.4136, 0.25, 0.631], ["Rb", "2e", 0.7572, 0.25, 0.2298], ["Al", "2e", 0.8234, 0.25, 0.7213], ["As", "2e", 0.065, 0.25, 0.7707], ["As", "2e", 0.6849, 0.25, 0.873], ["As", "2e", 0.714, 0.25, 0.5179]]}}, "values": {"formation_energy_eV_per_atom": -0.588, "energy_above_hull_meV_per_atom": 0, "cohesive_energy_eV_per_atom": 2.38, "band_gap_eV": 0.67, "gap_is_direct": false, "least_direct_gap_eV": 0.78, "density_g_per_cm3": 3.75, "volume_Å3_per_atom": 33.82, "magnetic_order": "none", "dimensions_of_bonding": 3, "is_polar": false, "nearest_neighbours_Å": {"Al–As": 2.4, "Rb–Rb": 3.39, "Rb–As": 3.44}, "neighbours": {"Rb1": "6 Rb (4 at 3.45 to 3.62 and 2 at 4.10 to 4.41 Å), 6 As at 3.60 to 4.02 Å and 3 Al (2 at 3.89 and 1 at 4.26 Å) [distorted RbAs₆ trigonal prism]", "Rb2": "6 Rb (5 at 3.39 to 3.87 and 1 at 4.41 Å), 6 As at 3.60 to 4.01 Å and 3 Al (2 at 3.92 and 1 at 4.17 Å) [distorted RbAs₆ trigonal prism]", "Rb3": "4 As (1 at 3.46, 2 at 3.50 and 1 at 3.61 Å) and 7 Rb at 3.62 to 4.13 Å [RbAs₄ tetrahedron, angles 99 to 116°]", "Rb4": "7 Rb at 3.52 to 4.10 Å, 5 As (1 at 3.57, 2 at 3.71 and 2 at 3.77 Å) and 2 Al at 3.62 Å", "Rb5": "7 Rb at 3.52 to 4.13 Å, 5 As at 3.53 to 3.95 Å and 1 Al at 4.13 Å [distorted RbAs₅ trigonal bipyramid]", "Rb6": "4 As (2 at 3.44, 1 at 3.55 and 1 at 3.94 Å) and 7 Rb at 3.58 to 4.09 Å", "Al": "3 As (1 at 2.40, 1 at 2.42 and 1 at 2.47 Å) and 6 Rb (2 at 3.62, 2 at 3.89 and 2 at 3.92 Å) [AlAs₃ trigonal plane]", "As1, As2 and As3": "1 Al at 2.40 to 2.47 Å and 10 Rb at 3.44 to 4.02 Å"}, "lowest_mixture_of_other_formulas": [{"formula": "Rb3AlAs2", "space_group": "Ibam", "share_of_atoms": 0.6, "formation_energy_eV_per_atom": -0.637, "structure_is_by_analogy": true}, {"formula": "Rb3As", "space_group": "P6_3cm", "share_of_atoms": 0.4, "formation_energy_eV_per_atom": -0.42, "structure_is_by_analogy": true}], "energy_above_that_mixture_meV_per_atom": -38}, "notes_on_the_results": {"notes": ["With a gap as narrow as this crystal's, r²SCAN+rVV10 can put the wrong valley lowest, as it does in Ge.", "No moments survive from a start with parallel spins.", "The band gap is indirect, from the zone-boundary point k = (0.5, 0, 0) to Γ. The least direct gap lies at Γ. Here k is in the reciprocal axes of the conventional cell.", "At its size, the gap in r²SCAN+rVV10 is typically 20 to 40% too narrow, by our tests, and can be under half the real one."], "on_the_method": {"known_error": "On compounds with a large volume per atom in our tests, it missed measured formation enthalpies by 0.06 eV per atom and volumes by 1.7% on average. Its competing phases and elements may have used any of our builds. Put on one zero, their energies agreed within 0.13 meV per atom in nine of ten, but about one magnetic run in fifty ended in another state."}}, "run_times": {"relaxation_and_ground_state": ["The learned potential PET-MAD, first guess at the structure, which DFT may not use (20 atoms): 11 s on 4 vCPUs (AMD EPYC).", "r²SCAN+rVV10 single point, 2 runs (20 atoms): 12 s (18 k-points, spin-polarised) and 16 s (72 k-points) on 16 vCPUs (Intel Xeon).", "r²SCAN+rVV10 relaxation (20 atoms, 32 k-points, 5 steps): 21 s on 16 vCPUs (Intel Xeon).", "r²SCAN+rVV10 single point with band energies, 3 runs (20 atoms, 36 k-points): from 14 s (bands at 9 k-points) to 28 s (bands at 92 k-points) on 16 vCPUs (Intel Xeon), summing to 58 s.", "Together these used 29 vCPU-minutes."]}}